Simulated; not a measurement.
{"formula": "WO(P2O7)", "space_group": "C2/m", "property": "point defect", "of": {"defect": "interstitial H"}, "method": {"name": "r²SCAN+rVV10 supercell at one k-point, searched from several starting structures in PBEsol, corrected for its size, and set against HSE06's band edges", "program": "VASP 6.6.1, with our DFT code for the band edges and the permittivity, and pydefect 0.10.1 for the correction"}, "notes": ["Charges from +1 to −1 were calculated, in a supercell of 88 atoms whose images lie 9.5 Å apart. There, at one mean-value k-point, away from Γ, VASP relaxed eleven defect structures with PBEsol, and then, with r²SCAN+rVV10, the best at each charge that the defect held. A relaxation stops, often at its first step in the second functional, once it is predicted to gain under 4 meV more in the first or 8 meV in the second, and that gain is counted. One that runs out of steps may have up to 50 meV left. The size correction (after Kumagai and Oba) uses a static permittivity of 4.6 to 14.0 by axis.", "Only its likeliest places were calculated, so a lower one may have been missed. Only the nearest neighbours are listed, so longer bonds may be left out. In such a compound of W, HSE06's gap may be too wide as well as too narrow, and the levels' depths err with it. The edges' error also passes into the formation energies of charged states, and of those with a shallow or localised carrier.", "The remaining notes are on the crystal's structure and ground state.", "The gap in r²SCAN+rVV10 is typically 20 to 30% too narrow, by our tests."], "caution": "Some of these results are doubtful; see the notes after them.", "structure": {"cell": {"a": 15.392, "b": 5.148, "c": 6.901, "beta": 102.55}, "sites": [["W", "4i", 0.0996, 0, 0.2943], ["P", "4i", 0.3365, 0, 0.9531], ["P", "4i", 0.3406, 0, 0.3866], ["O", "4i", 0.0126, 0, 0.7554], ["O", "4i", 0.2424, 0, 0.3611], ["O", "4i", 0.24, 0, 0.8814], ["O", "4i", 0.3733, 0, 0.1872], ["O", "8j", 0.112, 0.2648, 0.1089], ["O", "8j", 0.1142, 0.2621, 0.5012]], "relaxed_in": "r²SCAN+rVV10", "starting_structure": "a calculated one from the Materials Project"}, "values": {"host_band_gap_eV": 3.59, "stable_charges": [1, 0], "further_charges_may_be_stable": true, "transition_levels": [{"charges": "+1/0", "above_valence_band_eV": 2.6, "below_conduction_band_eV": 0.99, "kind": "electron localised at the defect"}], "formation_energy_with_fermi_level_at_valence_band_top_eV": {"+1": -2.14, "0": 0.46}, "formation_energy_with_fermi_level_in_mid_gap_eV": -0.34, "growth_for_these_energies": {"favours_the_defect": "most", "chemical_potentials_from_elements_at_0_K_eV": {"H": -0.71}, "in_equilibrium_with": ["H₂ gas at 1000 K and 1 bar"]}, "unpaired_electrons": {"+1": 0, "0": 1}, "capture_of_a_carrier": {"charge_before": 0, "captures": "hole", "zero_phonon_line_eV": 2.6, "relaxation_energy_eV": 0.77, "mean_phonon_energy_meV": 124, "huang_rhys_factor": 6.2, "classical_barrier_to_nonradiative_capture_eV": 1.1, "emission_peak_if_radiative_eV": 1.84, "emission_width_at_300_K_eV": 0.73}}, "ground_state": {"method": "r²SCAN+rVV10", "program": "our DFT code", "energy_above_hull_meV_per_atom": 0, "magnetic_order": "none"}, "notes_on_the_results": {"notes": ["Aligned by the mean electrostatic potential, HSE06's valence-band top lies 0.76 eV below r²SCAN+rVV10's, and its conduction-band bottom 0.41 eV above r²SCAN+rVV10's, whose gap is 2.42 eV with the supercell's settings. These values leave out spin–orbit coupling, which hardly changes the ground state's gap. Unless it is said below, a deep level stays put while those edges move, so its depth changes by that edge's shift.", "At the level (+1/0) the electron is localised on a single W (one with 6 O neighbours). Its energy is taken from the orbital that it fills, in the distorted cell with that orbital empty, since r²SCAN would spread it out, and moves with the conduction-band bottom from r²SCAN to HSE06. It isn't known whether the defect can turn negative, since no starting structure put a second electron into the first one's distortion.", "At a charge of +1, it has 1 O at 1.02 Å. At a charge of 0 the defect has the localised electron. 70% of its orbital is on one W. The W's 6 bonds to O, of 1.80 to 1.99 Å, change by between −0.01 and +0.06 Å.", "At a charge of 0 the defect can capture a hole from the valence-band top, which frees 2.60 eV. The atoms then move, by 1.4 amu^½ Å in mass-weighted distance, and give 0.77 eV to phonons, so the emission peaks at 1.84 eV. Of that relaxation, 0.32 eV is the correction for the cell's size, mostly for the ions' polarisation beyond it. The motion and its forces are only those within the cell. By the forces that set off that motion, the phonons' mean energy is 124 meV, and so the Huang–Rhys factor is 6.2. That makes the band 0.73 eV wide at half its height in the cold, and 0.73 eV at 300 K. The two states' parabolas cross 1.1 eV up, which is the classical barrier to capture without light. Any error in HSE06's gap passes into these energies. Stiff modes rule the phonons' mean energy, so the Huang–Rhys factor is a lower bound. The hole is taken from its band's edge, though by this method it first traps itself in this crystal, by 1.05 eV, which would lower the zero-phonon line by as much. In our tests in GaN, this method's emission peaks were 0.15 to 0.9 eV too low.", "By this method an electron also traps itself in the perfect crystal, by 0.41 eV, so no more than the rest of its depth binds it to the defect.", "With the Fermi level at the valence-band top, the formation energy is 5.50 eV at a charge of −1. By these runs that charge is never stable, and in a larger cell the defect may not keep it.", "H₂ is taken as no richer than at 1000 K and 1 bar, and all else is at 0 K. Steam and hydrogen's other gaseous compounds are counted only as solids at 0 K, so in a crystal that hydrogen reduces easily the true formation energy is higher. With the Fermi level less than 2.14 eV above the valence-band top its energy is below zero, so it would form until it had pushed the Fermi level back."], "on_the_method": {"known_error": "This sort of defect wasn't checked systematically, but donors' levels deeper than 0.1 eV were 0.4 eV from measured ones on average, and anion vacancies' 0.6 eV; formation energies were 0.5 eV off for Schottky and Frenkel pairs, nearly all in halides, and a like calculation of neutral oxygen vacancies was 0.8 eV off."}}, "run_times": {"this_property": ["Our DFT code, r²SCAN single point (22 atoms, 48 k-points): 15 s on 4 vCPUs (AMD EPYC).", "Our DFT code, r²SCAN single point (22 atoms, 144 k-points): 9 s on 16 vCPUs (AMD EPYC).", "Our DFT code, r²SCAN single point with band energies, 2 runs (22 atoms, 48 k-points): 7 s (bands at 38 k-points) and 10 s (bands at 78 k-points) on 16 vCPUs (AMD EPYC).", "Our DFT code, HSE06 single point with band energies (22 atoms, 48 k-points, bands at 2 k-points): 2.2 min on 16 vCPUs (AMD EPYC).", "Our DFT code, r²SCAN single point with band energies (22 atoms, 100 k-points, bands at 4 k-points): 8 s on 16 vCPUs (AMD EPYC).", "Our DFT code, r²SCAN DFPT Γ-point phonons, permittivity and Born charges with their ground state (22 atoms, 72 k-points, further k-points of its own for the field's response): 71 s on 16 vCPUs (AMD EPYC).", "pydefect, finite-size charge corrections, 18 runs: 3 to 6 s each on 4 vCPUs (AMD EPYC), summing to 63 s.", "Its runs, timed or not, include those on the perfect crystal, and any on an element, but not those behind its hull of competing phases."]}}